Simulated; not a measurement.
{"conductor": "Cu (fcc)", "boundary": "Σ5 (001) twist boundary", "disorientation_deg": 36.9, "guest": "S", "series": ["The resistance that guests add to the Σ5 (001) twist boundary of Cu (fcc)", "The resistance that S adds to conductors' grain boundaries"], "method": "Landauer transmission at zero bias between two semi-infinite perfect crystals, from plane-wave PAW DFT in our DFT code, in r²SCAN, PBEsol and LAK (the meta-GGA of Lebeda, Aschebrock and Kümmel), all on one structure. The junction's potential comes from a slab of 140 atoms, with about 15 Å or more of each crystal, k-points that span 38 Å or more, a Gaussian smearing of 0.1 eV and no search for lower electronic states. Each crystal's potential comes from a bulk run of its own. The plane waves fade out smoothly around 450 eV in r²SCAN, 360 eV in PBEsol and 570 eV in LAK. The conductance per area, G, is averaged over the electrons' energies at 300 K, with the atoms at rest, and is summed over 470 inequivalent k-points in r²SCAN, which the program refined. With G₁ and G₂ the perfect crystals' ballistic conductances, the specific resistance is 1/G − (1/G₁ + 1/G₂)/2, a formula that takes the arriving electrons' directions to be randomised. 1 fΩ m² is 10⁻¹⁵ Ω m². Those sizes and methods are of the cell with 3.13 guests per nm². The clean boundary has the same cutoffs, in its own repeat.", "structure_found_by": "The clean boundary is flat, ordered and at 0 K. 11,328 trials on interatomic potentials, ranked by the learned potential PET-MAD, proposed its forms. r²SCAN relaxed the best in a periodic bicrystal, whose boundaries are about 14 Å apart, and this is the lowest that ended soundly, or the simplest that ties with it. It was then set between two perfect crystals at r²SCAN's lattice, which were held at the offset of that bicrystal's grains, and r²SCAN relaxed the 22 Å between them again, in a slab with about 7 Å or more of each. At 1.56 guests per nm², a learned potential proposed the guest's sites, r²SCAN relaxed 11 of them, and the lowest sound one was taken. Each denser cell starts from that site in a smaller repeat, with no new search, so it needn't be the lowest form at its coverage, and whether it would form wasn't calculated. Every cell was relaxed as a bicrystal with guests at one of its two boundaries, whose grains could part and slide, and then between perfect crystals as the clean one was. The guests are an ordered array, and not a random one. The dilute guest had no moment over 0.1 μB, so no cell has spin.", "tests": "On 15 ordered grain boundaries in 11 conductors, 25 Å of each crystal in the slab changed the resistance by at most 0.5%. Relaxing a region about 10 Å thicker around each of those boundaries changed its resistance by at most 2%. As a second code, SIESTA with TBtrans repeated 200 of our smaller ordered boundaries in PBEsol, on the same structures and by the same formula. Of those, 95 had a guest, and 183 were drawn at random. It gave no result on 2 more. Our DFT code's whole resistance differed from SIESTA's by a median 1.3%, and by at most 20%. In seven null tests, in which the guest was the host's own atom in a shaken supercell, the resistance came within 1.5% of the clean boundary's, and our margin for a real change is twice that. Without the refined run, what the guests add in the main method moved by a median 0.2% of the clean boundary's resistance, and by at most 3%, in 51 cells of 19 cases. A null test at copper's coherent twin was then 3.6% off, so without that run the margin is 7% at a boundary that reflects under a tenth.", "lab_check": "We found no usable measurement of what a known amount of an impurity adds to a boundary's resistance. On elemental metals' clean boundaries this method missed its lab check, as in earlier studies, since real polycrystals resisted up to several times as much.", "the_dilute_site": {"about": "In r²SCAN, PBEsol and RPBE, on r²SCAN's structures, scaled to each method's lattice, at a fixed length and at 0 K. A negative energy favours the boundary over the guest's lowest site in the bulk. In 20 tests, twice the area moved such an energy by about 0.04 eV on average (3 to 6% of the mean size), and by 0.2 eV at most. The lab check above isn't of these energies.", "sort": "in place of Cu", "distance_from_the_boundary's_plane_A": 1.24, "segregation_energy_eV": {"r²SCAN": -0.7, "PBEsol": -0.64, "RPBE": -0.58}}, "by_coverage": [{"guests_per_nm2": 1.56, "guests'_spacing_along_their_rows_and_between_those_A": [8.0, 8.0], "doubts": ["Some of these results are doubtful; see the notes after them."], "results": {"r²SCAN": {"specific_resistance_fOhm_m2": 0.371, "conductance_per_fOhm_m2": 0.7846, "perfect_crystal's_ballistic_conductance_per_fOhm_m2": 1.11, "percent_of_channels_reflected": 29.1, "percent_that_must_reflect_for_want_of_a_channel_at_the_same_wavevector_of_this_cell": 2.0, "program's_estimate_of_the_k_sum's_error_in_the_conductance_percent": 0.3}, "PBEsol": {"specific_resistance_fOhm_m2": 0.362, "conductance_per_fOhm_m2": 0.7916, "perfect_crystal's_ballistic_conductance_per_fOhm_m2": 1.11, "percent_of_channels_reflected": 28.7, "percent_that_must_reflect_for_want_of_a_channel_at_the_same_wavevector_of_this_cell": 2.0, "program's_estimate_of_the_k_sum's_error_in_the_conductance_percent": 0.3}, "LAK": {"specific_resistance_fOhm_m2": 0.378, "conductance_per_fOhm_m2": 0.7785, "perfect_crystal's_ballistic_conductance_per_fOhm_m2": 1.1, "percent_of_channels_reflected": 29.5, "percent_that_must_reflect_for_want_of_a_channel_at_the_same_wavevector_of_this_cell": 2.0, "program's_estimate_of_the_k_sum's_error_in_the_conductance_percent": 0.4}}, "clean_boundary's_specific_resistance_fOhm_m2": {"r²SCAN": 0.158, "PBEsol": 0.16, "LAK": 0.156}, "added_resistance_fOhm_m2": {"r²SCAN": 0.213, "PBEsol": 0.202, "LAK": 0.222}, "added_as_percent_of_the_clean": {"r²SCAN": 135, "PBEsol": 126, "LAK": 142}, "agreement": "All 3 methods with a value have it raise the resistance, by 126% to 142%.", "in_r²SCAN": {"guest's_neighbours_within_1.25_times_its_shortest_bonds_A": {"Cu": [2.31, 2.37, 2.38, 2.4, 2.43, 2.46, 2.47, 2.48, 2.49]}, "widening_over_the_clean_boundary_A": 0.04, "grains'_slide_from_the_start_A": 0.44, "largest_change_in_a_distance_under_3.5_A_from_the_start_A": 0.35, "guest's_Bader_charge_e": -0.81}, "notes_on_the_results": {"doubts": ["From its start at the searched site the grains slid by 0.4 Å, and neighbours' distances changed by up to 0.3 Å. So the boundary has changed its form, and the added resistance includes that.", "In r²SCAN and PBEsol and LAK this cell or the clean one lacks the second, refined self-consistent run, so their difference is less sure."]}}, {"guests_per_nm2": 3.13, "guests'_spacing_along_their_rows_and_between_those_A": [5.7, 5.7], "doubts": ["Some of these results are doubtful; see the notes after them."], "results": {"r²SCAN": {"specific_resistance_fOhm_m2": 0.679, "conductance_per_fOhm_m2": 0.6315, "perfect_crystal's_ballistic_conductance_per_fOhm_m2": 1.11, "percent_of_channels_reflected": 42.9, "percent_that_must_reflect_for_want_of_a_channel_at_the_same_wavevector_of_this_cell": 5.0, "program's_estimate_of_the_k_sum's_error_in_the_conductance_percent": 0.6}, "PBEsol": {"specific_resistance_fOhm_m2": 0.657, "conductance_per_fOhm_m2": 0.6418, "perfect_crystal's_ballistic_conductance_per_fOhm_m2": 1.11, "percent_of_channels_reflected": 42.1, "percent_that_must_reflect_for_want_of_a_channel_at_the_same_wavevector_of_this_cell": 5.0, "program's_estimate_of_the_k_sum's_error_in_the_conductance_percent": 0.6}, "LAK": {"specific_resistance_fOhm_m2": 0.697, "conductance_per_fOhm_m2": 0.6233, "perfect_crystal's_ballistic_conductance_per_fOhm_m2": 1.1, "percent_of_channels_reflected": 43.5, "percent_that_must_reflect_for_want_of_a_channel_at_the_same_wavevector_of_this_cell": 5.0, "program's_estimate_of_the_k_sum's_error_in_the_conductance_percent": 0.5}}, "clean_boundary's_specific_resistance_fOhm_m2": {"r²SCAN": 0.158, "PBEsol": 0.16, "LAK": 0.156}, "added_resistance_fOhm_m2": {"r²SCAN": 0.521, "PBEsol": 0.497, "LAK": 0.541}, "added_as_percent_of_the_clean": {"r²SCAN": 329, "PBEsol": 310, "LAK": 346}, "agreement": "All 3 methods with a value have it raise the resistance, by 310% to 346%.", "in_r²SCAN": {"guest's_neighbours_within_1.25_times_its_shortest_bonds_A": {"Cu": [2.32, 2.38, 2.38, 2.38, 2.38, 2.45, 2.45, 2.45, 2.45]}, "widening_over_the_clean_boundary_A": 0.03, "grains'_slide_from_the_start_A": 0.79, "largest_change_in_a_distance_under_3.5_A_from_the_start_A": 0.64, "guest's_Bader_charge_e": -0.83}, "notes_on_the_results": {"doubts": ["From its start at the searched site the grains slid by 0.8 Å, and neighbours' distances changed by up to 0.6 Å. So the boundary has changed its form, and the added resistance includes that.", "In r²SCAN and PBEsol and LAK this cell or the clean one lacks the second, refined self-consistent run, so their difference is less sure."]}}], "the_boundary": {"about": "In r²SCAN, for the clean boundary in the periodic bicrystal. A bond joins atoms within 3.05 Å. An atom is disturbed if its neighbours lie, as a root mean square, over a tenth of the shortest bond from their places in either grain.", "lattice_constants_A": [3.576, 3.576, 3.576], "energy_J_m2": 0.824, "excess_volume_A3_per_A2": 0.3, "repeat's_area_A2": 32.0, "the_boundary's_plane_is": "no mirror or glide plane", "disturbed_atoms_per_nm2": 31.3, "net_bonds_missing_per_nm2": 25.0, "shortest_distances_A": {"bicrystal": {"Cu–Cu": 2.35}, "bulk": {"Cu–Cu": 2.53}}}, "structure_at_3.13_guests_per_nm2": {"guest's_place_among_the_atoms_between_counted_from_0": 25, "repeat_in_the_plane_A": [[5.6536, 0.0, 0.0], [0.0, 5.6536, 0.0]], "lower_crystal": {"fills_the_heights_below_A": 2.83, "vectors_A": [[-1.1307, 2.2614, 0.0], [-2.2614, -1.1307, 0.0], [1.6961, -0.5654, 1.7878]], "atoms_A": [["Cu", 2.544, 1.968, 5.512]]}, "atoms_between_A": [["Cu", 0.847, 2.533, 3.726], ["Cu", 4.24, 1.403, 3.733], ["Cu", 1.98, 0.273, 3.726], ["Cu", 5.37, 4.796, 3.726], ["Cu", 3.11, 3.663, 3.726], ["Cu", 2.541, 1.97, 5.518], ["Cu", 0.285, 0.835, 5.518], ["Cu", 3.673, 5.357, 5.518], ["Cu", 1.413, 4.229, 5.514], ["Cu", 4.807, 3.102, 5.518], ["Cu", 4.24, 1.402, 7.297], ["Cu", 1.983, 0.273, 7.305], ["Cu", 0.843, 2.532, 7.305], ["Cu", 5.37, 4.799, 7.305], ["Cu", 3.11, 3.66, 7.305], ["Cu", 1.413, 4.229, 9.065], ["Cu", 2.551, 1.965, 9.096], ["Cu", 4.803, 3.091, 9.096], ["Cu", 0.275, 0.839, 9.096], ["Cu", 3.677, 5.367, 9.096], ["Cu", 5.318, 4.812, 10.874], ["Cu", 3.162, 3.645, 10.874], ["Cu", 0.829, 2.48, 10.874], ["Cu", 1.997, 0.324, 10.874], ["Cu", 4.24, 1.402, 10.981], ["S", 1.413, 4.228, 12.372], ["Cu", 3.561, 5.344, 12.77], ["Cu", 0.297, 0.723, 12.77], ["Cu", 4.919, 3.114, 12.772], ["Cu", 2.527, 2.08, 12.772], ["Cu", 1.412, 4.224, 14.696], ["Cu", 4.822, 5.347, 14.806], ["Cu", 0.29, 1.981, 14.807], ["Cu", 2.535, 0.816, 14.807], ["Cu", 3.657, 3.102, 14.808], ["Cu", 0.852, 0.254, 16.566], ["Cu", 5.383, 3.664, 16.566], ["Cu", 1.973, 2.541, 16.566], ["Cu", 3.095, 4.785, 16.566], ["Cu", 4.239, 1.397, 16.575], ["Cu", 2.542, 0.837, 18.356], ["Cu", 0.283, 1.958, 18.356], ["Cu", 3.678, 3.095, 18.356], ["Cu", 4.8, 5.354, 18.356], ["Cu", 1.412, 4.224, 18.371], ["Cu", 3.109, 4.791, 20.146], ["Cu", 1.979, 2.527, 20.146], ["Cu", 0.845, 0.267, 20.146], ["Cu", 4.239, 1.397, 20.148], ["Cu", 5.369, 3.656, 20.146], ["Cu", 3.672, 3.095, 21.935], ["Cu", 2.541, 0.83, 21.935], ["Cu", 1.412, 4.224, 21.939], ["Cu", 0.283, 1.964, 21.935], ["Cu", 4.806, 5.353, 21.935], ["Cu", 5.369, 3.658, 23.729], ["Cu", 4.239, 1.397, 23.723], ["Cu", 3.109, 4.789, 23.729], ["Cu", 1.977, 2.527, 23.729], ["Cu", 0.847, 0.267, 23.729]], "upper_crystal": {"fills_the_heights_above_A": 24.624, "vectors_A": [[-2.2614, 1.1307, 0.0], [-1.1307, -2.2614, 0.0], [1.6961, 0.5654, 1.7878]], "atoms_A": [["Cu", 1.977, 2.527, 20.154]]}}, "run_times": ["r²SCAN relaxation between two leads, in our DFT code (100 atoms): 19 s on one H200.", "r²SCAN relaxation of a bicrystal and its third vector, in our DFT code, 2 runs (150 atoms): 115 to 435 s each on 32 vCPUs (AMD EPYC, AMD EPYC 9755).", "r²SCAN relaxation between two leads, in our DFT code, 2 runs (100 to 200 atoms): 131 to 1,078 s each on 32 vCPUs (AMD EPYC, Intel Xeon).", "r²SCAN transmission in our DFT code, 3 runs (140 to 280 atoms): 837 to 9,065 s each on 32 vCPUs (AMD EPYC, Intel Xeon).", "PBEsol transmission in our DFT code, 3 runs (140 to 280 atoms): 1,923 to 4,517 s each on 32 vCPUs (AMD EPYC 9755, Intel Xeon).", "LAK transmission in our DFT code, in which at least one calculation stopped for want of memory: 1,441 s on 32 vCPUs (AMD EPYC 9755).", "LAK transmission in our DFT code (280 atoms): 439 s on one H100.", "LAK transmission in our DFT code, 2 runs (140 atoms): 1,700 to 1,761 s each on 32 vCPUs (AMD EPYC, Intel Xeon).", "r²SCAN relaxation of a bicrystal and its third vector, in our DFT code, 2 runs (75 atoms): 81 to 211 s each on 16 vCPUs (AMD EPYC)."]}